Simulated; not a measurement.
{"material": "amorphous Sr₀.₈Si₀.₂O₁.₂ on monolayer MoS₂", "family": "amorphous insulators on monolayer channels", "design": {"channel": "MoS2", "host": "Sr", "guest": "Si", "share": 0.2, "nitrogen": 0}, "what": "one periodic stack of amorphous Sr₀.₈Si₀.₂O₁.₂ and monolayer MoS₂, with two interfaces", "formula": "Mo12Sr40H8O64S24Si10", "method": "A stack is periodic, with one perfect trigonal prismatic sheet of 12 formula units between the two faces of a film of the insulator. The film was melted and quenched alone by the learned potential PET-MAD, with every mass set to 25 u, and four hydrogens on each face, which extra anions balance (two H₂O in an oxide). Restraints kept it within 21 Å, the anions apart, and each hydrogen on an anion near its face. That potential, with D3's dispersion, laid the sheet on the film and set the stack's height. Then r²SCAN+rVV10 relaxed its atoms for up to about eight steps at Γ, and r²SCAN at one other k-point lined up the sheet and the film's middle by the potentials at their atoms. The insulator's edges are medians over 6 cells of the glass alone, which PET-MAD quenched and r²SCAN relaxed. They are from PBE0 with 1/ε∞ of exact exchange, in one snapshot of PET-MAD's zero-point and 300 K vibrations. The sheet is cut from the 2H crystal, as r²SCAN+rVV10 relaxes that. Its edges are the free sheet's in HSE06, each moved as spin–orbit coupling moves r²SCAN's. The code is our DFT code, but for the crystal, the spin–orbit shifts and the glass's ε∞, which are VASP's.", "check_against_measurements": {"summary": "This method failed its check, against 20 barriers for holes by photoemission on MoS₂ and WS₂ of one or more layers. A change of insulator was 1.31 eV off (root mean square), where 0.5 was allowed and predicting no change gives 1.28. The values were 1.0 eV off, and the worst, one each of TiO₂ and ZnO, 2.5 eV. Three changes of channel on silica were 0.95 eV off, against 0.57. Six conduction edges by internal photoemission were from 0.4 eV too low to 1.4 eV too high. These figures are from before hydrogen was tethered to the anions in the melt. The channel's gap, which the barrier for electrons subtracts, is unchecked, as are the density, the permittivity and the bonds.", "properties": {}}, "caveats": ["The barriers rest on the dipoles of the film's faces, which the potential and the assumed amount of hydrogen set, and the standard errors leave that out. The potential feels no long-range field, and nothing keeps a film unpolarised. So a stack's barriers are for the film's middle, between faces whose own can differ by 2 eV. An insulator that is grown on a sheet may meet it quite differently, and its screening of the sheet's gap isn't included.", "A stack has a gap if r²SCAN gives it over 0.3 eV at its one k-point. The others are averaged in, and the mean is unsound if they are the majority.", "By our own rule, a cell is partly crystallised if its cations' strongest Bragg peak is over half a perfect crystal's. Glassy ones have 0.15 to 0.4 of it, and some lie between.", "The hybrid's gaps of these glasses can miss those of real films by about 2 eV either way. Silica's is 9.9 eV against a measured 8.9 (Afanas'ev and Stesmans, 2000).", "The quick quench leaves defects in some films, such as molecules of water, or silicon with under four anions."], "this_stack": {"electron_barrier_ev": null, "hole_barrier_ev": null, "r2scan_gap_at_one_k_point_ev": 0.129}, "mean_of_all_stacks": {"electron_barrier_ev": null, "hole_barrier_ev": null, "percent_with_a_gap": 6.25}, "partly_crystallised": false, "strongest_bragg_peak_of_the_cations": 0.228, "closest_pair_across_without_hydrogen": {"atoms": "S–O", "angstrom": 3.16}, "hydrogens_on_no_anion": 0, "oxygens_with_two_or_more_hydrogens": 0, "silicons_with_under_four_anions": 0, "quench_ps": 15.3, "structure_from_learned_potential": {"lattice_angstrom": [[11.0, 0.0, 0.0], [-5.5, 9.526, 0.0], [0.0, 0.0, 26.148]], "sites_fractional": [["Mo", 0.1719, 0.6794, 0.0603], ["S", 0.8378, 0.344, 0.0016], ["S", 0.8386, 0.3479, 0.1205], ["Mo", 0.3383, 0.0114, 0.0611], ["S", 0.0048, 0.6783, 0.0004], ["S", 0.0043, 0.6797, 0.1175], ["Mo", 0.1713, 0.1798, 0.0615], ["S", 0.836, 0.8456, 0.0005], ["S", 0.8385, 0.8448, 0.1193], ["Mo", 0.3384, 0.5138, 0.0616], ["S", 0.0045, 0.1799, 0.002], ["S", 0.0036, 0.1788, 0.1211], ["Mo", 0.5046, 0.8465, 0.0612], ["S", 0.1701, 0.5111, 0.0021], ["S", 0.171, 0.5138, 0.1208], ["Mo", 0.5056, 0.3461, 0.0616], ["S", 0.1725, 0.0142, 0.002], ["S", 0.1689, 0.0094, 0.1195], ["Mo", 0.6718, 0.6784, 0.0608], ["S", 0.3393, 0.3474, 0.0027], ["S", 0.3389, 0.3479, 0.1206], ["Mo", 0.8367, 0.0115, 0.0608], ["S", 0.5055, 0.6806, 0.0024], ["S", 0.5061, 0.6804, 0.1207], ["Mo", 0.671, 0.1784, 0.0615], ["S", 0.3388, 0.846, 0.0013], ["S", 0.337, 0.8449, 0.1204], ["Mo", 0.8371, 0.5116, 0.0601], ["S", 0.5045, 0.179, 0.002], ["S", 0.5037, 0.1786, 0.121], ["Mo", 0.0029, 0.8449, 0.0594], ["S", 0.67, 0.5106, 0.0015], ["S", 0.6729, 0.5131, 0.1204], ["Mo", 0.004, 0.3459, 0.0618], ["S", 0.6701, 0.0124, 0.0014], ["S", 0.6712, 0.0114, 0.1208], ["Sr", 0.8346, 0.6388, 0.6203], ["O", 0.9753, 0.1661, 0.5848], ["O", 0.6833, 0.9369, 0.344], ["Sr", 0.0407, 0.9476, 0.5672], ["Sr", 0.357, 0.9411, 0.3669], ["Sr", 0.7641, 0.829, 0.8392], ["Si", 0.3773, 0.5786, 0.3545], ["O", 0.2691, 0.1774, 0.229], ["Sr", 0.5946, 0.3755, 0.6992], ["Sr", 0.5275, 0.7394, 0.603], ["O", 0.5065, 0.6745, 0.7722], ["Sr", 0.0055, 0.7789, 0.7436], ["O", 0.2558, 0.4161, 0.3673], ["O", 0.7727, 0.754, 0.7486], ["O", 0.3371, 0.7816, 0.5226], ["O", 0.2961, 0.9192, 0.2788], ["Sr", 0.7692, 0.2494, 0.5992], ["O", 0.8481, 0.169, 0.3929], ["Sr", 0.2139, 0.1587, 0.6836], ["O", 0.4052, 0.1108, 0.69], ["O", 0.5071, 0.203, 0.3412], ["Sr", 0.1391, 0.7695, 0.473], ["O", 0.6123, 0.9193, 0.8666], ["O", 0.8484, 0.5389, 0.709], ["Sr", 0.4213, 0.4492, 0.8228], ["Sr", 0.8375, 0.1984, 0.786], ["O", 0.1768, 0.3553, 0.6501], ["Sr", 0.2146, 0.6822, 0.2743], ["O", 0.9382, 0.7711, 0.8762], ["Sr", 0.2047, 0.33, 0.2776], ["O", 0.0031, 0.6772, 0.236], ["O", 0.0148, 0.7077, 0.5538], ["Sr", 0.285, 0.9212, 0.6202], ["O", 0.9618, 0.4655, 0.6374], ["O", 0.1167, 0.9903, 0.7973], ["O", 0.5477, 0.5744, 0.6853], ["Sr", 0.4618, 0.1376, 0.2545], ["O", 0.8446, 0.4973, 0.3551], ["O", 0.3966, 0.5962, 0.2921], ["O", 0.3393, 0.5577, 0.8952], ["O", 0.7075, 0.1976, 0.2357], ["O", 0.9853, 0.097, 0.7392], ["Sr", 0.4637, 0.3762, 0.5406], ["O", 0.6365, 0.5858, 0.8782], ["O", 0.063, 0.9043, 0.6594], ["Si", 0.2143, 0.0988, 0.4744], ["Si", 0.9288, 0.6652, 0.3702], ["Sr", 0.8696, 0.9795, 0.664], ["O", 0.2817, 0.2274, 0.8834], ["O", 0.9586, 0.4294, 0.8348], ["Sr", 0.8303, 0.4751, 0.5044], ["Sr", 0.6772, 0.6605, 0.4522], ["Si", 0.6184, 0.7083, 0.7253], ["Sr", 0.1136, 0.343, 0.8869], ["O", 0.6353, 0.8415, 0.6917], ["O", 0.0299, 0.4056, 0.2843], ["Sr", 0.7704, 0.9846, 0.531], ["Sr", 0.0121, 0.269, 0.4836], ["O", 0.0448, 0.0405, 0.4829], ["O", 0.7521, 0.9195, 0.4403], ["Si", 0.1448, 0.2856, 0.5937], ["O", 0.5974, 0.9999, 0.5945], ["Sr", 0.6636, 0.7394, 0.3021], ["O", 0.5743, 0.0175, 0.4216], ["O", 0.609, 0.4025, 0.458], ["O", 0.5696, 0.0332, 0.7855], ["O", 0.3221, 0.6795, 0.3772], ["O", 0.6855, 0.1966, 0.8647], ["O", 0.7923, 0.8331, 0.589], ["O", 0.3192, 0.7393, 0.6518], ["O", 0.2113, 0.495, 0.8043], ["O", 0.8263, 0.9138, 0.2407], ["O", 0.2313, 0.2001, 0.5912], ["Sr", 0.071, 0.93, 0.2638], ["Sr", 0.4131, 0.3205, 0.3932], ["Sr", 0.8452, 0.4426, 0.2643], ["O", 0.4047, 0.9834, 0.8635], ["Sr", 0.3327, 0.594, 0.4761], ["Si", 0.9024, 0.4308, 0.6946], ["Sr", 0.0604, 0.4717, 0.3769], ["O", 0.5206, 0.597, 0.3802], ["Sr", 0.8566, 0.125, 0.2908], ["Si", 0.5721, 0.0376, 0.85], ["O", 0.9988, 0.1351, 0.8362], ["O", 0.0225, 0.4487, 0.737], ["Sr", 0.9813, 0.9784, 0.3912], ["Si", 0.0819, 0.5231, 0.7948], ["O", 0.5673, 0.3615, 0.7891], ["Sr", 0.7401, 0.436, 0.853], ["O", 0.8788, 0.7579, 0.3364], ["Sr", 0.2855, 0.5432, 0.7079], ["O", 0.5264, 0.6168, 0.523], ["O", 0.7733, 0.2663, 0.6987], ["Si", 0.0867, 0.1216, 0.7882], ["Sr", 0.5012, 0.0279, 0.5104], ["Si", 0.709, 0.007, 0.4008], ["O", 0.2306, 0.0353, 0.4193], ["O", 0.0953, 0.7183, 0.3612], ["O", 0.907, 0.6898, 0.4308], ["Sr", 0.6888, 0.2776, 0.403], ["O", 0.2872, 0.2674, 0.4717], ["O", 0.7789, 0.2235, 0.5076], ["Sr", 0.3932, 0.1256, 0.7876], ["O", 0.0568, 0.1062, 0.3142], ["O", 0.1411, 0.6892, 0.7917], ["O", 0.1931, 0.4062, 0.5496], ["O", 0.2431, 0.2503, 0.7725], ["O", 0.6766, 0.4089, 0.5866], ["Sr", 0.3766, 0.743, 0.834], ["Sr", 0.1751, 0.9616, 0.8845], ["Sr", 0.5435, 0.9944, 0.6945], ["Sr", 0.1537, 0.5941, 0.5821], ["O", 0.0663, 0.5072, 0.4684], ["O", 0.2748, 0.0321, 0.5173], ["H", 0.7187, 0.1758, 0.2011], ["H", 0.0059, 0.6814, 0.1992], ["H", 0.8009, 0.9041, 0.2052], ["H", 0.2698, 0.1908, 0.1927], ["H", 0.5964, 0.5889, 0.9104], ["H", 0.3883, 0.5882, 0.9271], ["H", 0.3448, 0.2604, 0.9121], ["H", 0.8805, 0.7156, 0.9042]]}, "structure_after_r2scan": {"lattice_angstrom": [[11.0, 0.0, 0.0], [-5.5, 9.526, 0.0], [0.0, 0.0, 26.148]], "sites_fractional": [["Mo", 0.1868, 0.6922, 0.0543], ["S", 0.852, 0.3575, 0.994], ["S", 0.8525, 0.3597, 0.114], ["Mo", 0.3522, 0.0246, 0.054], ["S", 0.0205, 0.6916, 0.9937], ["S", 0.0188, 0.6926, 0.112], ["Mo", 0.1857, 0.1918, 0.0541], ["S", 0.8509, 0.859, 0.9936], ["S", 0.8528, 0.8586, 0.1131], ["Mo", 0.3525, 0.5258, 0.0545], ["S", 0.0191, 0.1928, 0.9945], ["S", 0.0188, 0.1914, 0.1139], ["Mo", 0.5202, 0.8605, 0.0544], ["S", 0.1849, 0.5248, 0.9951], ["S", 0.1859, 0.5258, 0.1144], ["Mo", 0.5189, 0.3582, 0.0543], ["S", 0.1859, 0.0254, 0.9942], ["S", 0.184, 0.0231, 0.1132], ["Mo", 0.6863, 0.6919, 0.054], ["S", 0.3524, 0.3591, 0.9948], ["S", 0.3524, 0.359, 0.1138], ["Mo", 0.8515, 0.0253, 0.0539], ["S", 0.5203, 0.694, 0.9954], ["S", 0.5203, 0.693, 0.114], ["Mo", 0.6858, 0.1921, 0.0542], ["S", 0.3532, 0.8583, 0.9942], ["S", 0.3528, 0.8591, 0.1141], ["Mo", 0.8522, 0.5246, 0.0535], ["S", 0.5192, 0.1917, 0.9941], ["S", 0.518, 0.1912, 0.114], ["Mo", 0.0181, 0.8584, 0.0531], ["S", 0.6852, 0.5242, 0.9942], ["S", 0.6865, 0.5252, 0.1138], ["Mo", 0.0188, 0.3591, 0.0547], ["S", 0.6854, 0.0264, 0.994], ["S", 0.6866, 0.0262, 0.1142], ["Sr", 0.8231, 0.6365, 0.6184], ["O", 0.9783, 0.1627, 0.5867], ["O", 0.6709, 0.9348, 0.3428], ["Sr", 0.0391, 0.949, 0.5716], ["Sr", 0.3549, 0.9423, 0.3677], ["Sr", 0.761, 0.8354, 0.8391], ["Si", 0.3753, 0.5737, 0.3553], ["O", 0.2659, 0.1776, 0.2259], ["Sr", 0.5872, 0.3621, 0.7009], ["Sr", 0.5107, 0.757, 0.5983], ["O", 0.539, 0.7149, 0.784], ["Sr", 0.0028, 0.7673, 0.7399], ["O", 0.2527, 0.412, 0.3687], ["O", 0.7754, 0.7601, 0.7412], ["O", 0.3413, 0.7899, 0.5248], ["O", 0.2942, 0.92, 0.2789], ["Sr", 0.7728, 0.244, 0.603], ["O", 0.8419, 0.1643, 0.392], ["Sr", 0.2058, 0.1531, 0.6927], ["O", 0.3997, 0.1048, 0.6999], ["O", 0.4999, 0.2021, 0.3419], ["Sr", 0.1332, 0.7717, 0.4744], ["O", 0.6149, 0.9214, 0.8787], ["O", 0.8356, 0.5367, 0.7044], ["Sr", 0.4403, 0.4647, 0.8091], ["Sr", 0.8338, 0.1991, 0.7904], ["O", 0.1604, 0.3368, 0.6597], ["Sr", 0.2165, 0.6817, 0.279], ["O", 0.9061, 0.7377, 0.8855], ["Sr", 0.2014, 0.3246, 0.2798], ["O", 0.0091, 0.674, 0.2326], ["O", 0.999, 0.7013, 0.5526], ["Sr", 0.3048, 0.9469, 0.6221], ["O", 0.9698, 0.4609, 0.6413], ["O", 0.0993, 0.971, 0.7958], ["O", 0.5105, 0.5431, 0.7098], ["Sr", 0.4585, 0.1403, 0.2554], ["O", 0.8447, 0.4952, 0.3561], ["O", 0.3953, 0.5904, 0.2929], ["O", 0.3596, 0.5408, 0.8934], ["O", 0.7067, 0.2053, 0.2345], ["O", 0.9713, 0.0915, 0.7436], ["Sr", 0.4543, 0.3746, 0.5435], ["O", 0.631, 0.5815, 0.875], ["O", 0.0583, 0.9068, 0.6617], ["Si", 0.2057, 0.0965, 0.4767], ["Si", 0.9297, 0.6645, 0.3696], ["Sr", 0.8549, 0.9591, 0.6694], ["O", 0.2714, 0.1759, 0.8859], ["O", 0.9672, 0.4178, 0.8409], ["Sr", 0.8237, 0.4648, 0.5064], ["Sr", 0.6761, 0.6544, 0.4531], ["Si", 0.6101, 0.7056, 0.73], ["Sr", 0.1425, 0.3217, 0.8762], ["O", 0.606, 0.8138, 0.6881], ["O", 0.0295, 0.4033, 0.2858], ["Sr", 0.7787, 0.987, 0.5274], ["Sr", 0.031, 0.2784, 0.4909], ["O", 0.0352, 0.0345, 0.4853], ["O", 0.744, 0.9114, 0.4381], ["Si", 0.1443, 0.2826, 0.6013], ["O", 0.5764, 0.0077, 0.5995], ["Sr", 0.6612, 0.7381, 0.303], ["O", 0.5706, 0.0172, 0.4229], ["O", 0.6028, 0.3927, 0.4604], ["O", 0.5737, 0.0308, 0.795], ["O", 0.3208, 0.6761, 0.3773], ["O", 0.6737, 0.1964, 0.8753], ["O", 0.7839, 0.8331, 0.5893], ["O", 0.3082, 0.7451, 0.6521], ["O", 0.2214, 0.514, 0.8021], ["O", 0.8209, 0.9102, 0.2387], ["O", 0.2358, 0.2011, 0.5988], ["Sr", 0.066, 0.9247, 0.2643], ["Sr", 0.4057, 0.3156, 0.3966], ["Sr", 0.8493, 0.4466, 0.2656], ["O", 0.4008, 0.9713, 0.8709], ["Sr", 0.3386, 0.6092, 0.4749], ["Si", 0.8997, 0.4336, 0.6968], ["Sr", 0.0565, 0.4644, 0.3795], ["O", 0.5188, 0.5932, 0.3816], ["Sr", 0.8512, 0.1224, 0.2912], ["Si", 0.5711, 0.0353, 0.8594], ["O", 0.9694, 0.0978, 0.8418], ["O", 0.0194, 0.4753, 0.7426], ["Sr", 0.9759, 0.9747, 0.3922], ["Si", 0.0826, 0.5302, 0.802], ["O", 0.5733, 0.3537, 0.792], ["Sr", 0.745, 0.437, 0.8573], ["O", 0.8799, 0.7549, 0.3341], ["Sr", 0.2684, 0.5465, 0.7052], ["O", 0.5236, 0.6181, 0.5236], ["O", 0.7755, 0.2681, 0.7039], ["Si", 0.0642, 0.0993, 0.7932], ["Sr", 0.5029, 0.0416, 0.5115], ["Si", 0.7024, 0.0035, 0.4], ["O", 0.2257, 0.0355, 0.4217], ["O", 0.0956, 0.716, 0.361], ["O", 0.9068, 0.6921, 0.4296], ["Sr", 0.685, 0.2757, 0.4016], ["O", 0.2739, 0.2655, 0.4749], ["O", 0.7846, 0.2202, 0.5111], ["Sr", 0.3889, 0.125, 0.7995], ["O", 0.0496, 0.0997, 0.3142], ["O", 0.1269, 0.6936, 0.8103], ["O", 0.1998, 0.4116, 0.5599], ["O", 0.2181, 0.2419, 0.7881], ["O", 0.6711, 0.4008, 0.5882], ["Sr", 0.3831, 0.7416, 0.8422], ["Sr", 0.1463, 0.8973, 0.8772], ["Sr", 0.538, 0.9884, 0.7032], ["Sr", 0.1462, 0.602, 0.5813], ["O", 0.0726, 0.5122, 0.4722], ["O", 0.269, 0.0343, 0.5201], ["H", 0.717, 0.1787, 0.2004], ["H", 0.0219, 0.6853, 0.1962], ["H", 0.7949, 0.8992, 0.2032], ["H", 0.2678, 0.1957, 0.1898], ["H", 0.5564, 0.5698, 0.8973], ["H", 0.3906, 0.5698, 0.9279], ["H", 0.3487, 0.2037, 0.9093], ["H", 0.8133, 0.6855, 0.9004]]}, "definitions": "The barrier for holes is the channel's valence edge less the insulator's, and that for electrons is the insulator's conduction edge less the channel's. By our own rule, the glass's valence edge passes over one filled level for every 20 anions, which in oxides usually puts it 0.2 to 0.7 eV under the highest, and with nitrogen can put it further. Its conduction edge passes over up to as many empty levels that are spread over fewer than ten atoms.", "notes_on_the_results": {"why_null": "Most of this design's stacks have no gap, so charge can cross their interfaces and pin the line-up. The mean barriers are left null, as are those of each stack with no gap."}, "run_times": ["r²SCAN and HSE06 on the channel in our DFT code, 2 runs (3 to 12 atoms): 8 to 30 s each on 16 vCPUs (AMD EPYC, Intel Xeon).", "melt, quench and vibrations of the glass with PET-MAD, 6 runs (99 atoms): 1,245 to 2,985 s each on 4 vCPUs (AMD EPYC).", "r²SCAN relaxation of the glass in our DFT code, 6 runs (99 atoms): 154 to 745 s each on 16 vCPUs (AMD EPYC, Intel Xeon).", "levels of the glass in our DFT code, once with HSE06 and twice with dielectric-dependent PBE0, 6 runs (99 atoms): 181 to 401 s each on 16 vCPUs (AMD EPYC, Intel Xeon).", "melt and quench of the film with PET-MAD, 16 runs (122 atoms): 2,081 to 2,317 s each on 4 vCPUs (AMD EPYC).", "relaxation of the sheet on the film with PET-MAD and D3, 16 runs (158 atoms): 270 to 605 s each on 4 vCPUs (AMD EPYC, Intel Xeon).", "r²SCAN+rVV10 relaxation of the stack in our DFT code, 16 runs (158 atoms): 66 to 121 s each on 16 vCPUs (AMD EPYC, Intel Xeon)."]}